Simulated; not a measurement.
{"material": "amorphous SiO₂/largely crystalline HfO₂ with an oxide layer of 50% Ce and 50% Dy", "family": "dipole layers between amorphous silica and largely crystalline hafnia", "design": {"dopant": "Ce", "codopant": "Dy", "share": 50}, "added_cations_1e14_per_cm2": {"Ce": 3.63, "Dy": 3.63}, "method": "Learned potentials made this structure. NEP89 quenched the two films, and PET-MAD relaxed them, and then, with every mass set to 25 u, melted the middle of the stack at 5000 K, held it at 3200 K for 4.5 ps, cooled it to 1400 K in 9 ps and then to 100 K, and relaxed it. r²SCAN in our DFT code at 500 eV (PAW, Γ point, dipole correction) then relaxed it for up to 12 steps, towards 0.12 eV/Å. Atoms tagged 0 stayed where the potentials put them, and those tagged 2 moved as one body. The undoped stacks' and crystalline oxides' values were calculated beforehand in our DFT code, with the same PAW files. A threshold shift is the vacuum step of a blank, which is the same stack with a layer of HfO₂, less this stack's. The learned potential is poor for open 4f shells, so it melted Y in place of Dy, and only the DFT relaxation tells the two apart. There Dy is trivalent, with its 4f electrons held in the core, so their levels are left out of the gap.", "check_against_measurements": "This method missed its check: for six elements, differences between mean shifts were 0.32 V off, where 0.25 was allowed and predicting no change gives 0.44. That supports a large change's direction, and not its size. The other quantities are unchecked. No measured shift was compared for Ce. Measured with Dy alone, in other stacks: about −0.25 V from a 1 nm cap, of which an unknown share reached the interface (Van Elshocht et al., Journal of Vacuum Science and Technology B 27, 209, 2009).", "limits": "There is no silicon channel, gate metal or fixed charge, and the layer was put at the interface by hand. The potentials have no explicit long-range electrostatics. PET-MAD's energies favour large dipoles more than r²SCAN's do, so it probably exaggerates differences between layers. The slab's free faces can set its gap. The melt's height is fixed by an assumed volume for each oxide, which the added thickness mostly repeats.", "note": "This is one small glass. Its step scatters from glass to glass by 0.6 to 1.2 V, depending on the layer, so only the mean of many is a prediction. A state's shares are as our DFT code divides it among the atoms, and another division would give other shares.", "caution": "Some of these results are doubtful; see the notes after them.", "zero_of_the_shifts": "The blank only adds HfO₂ to HfO₂, which should shift nothing, yet its vacuum step lies 0.26 ± 0.05 V from that of the stack with no layer, for an unknown cause. So the zero of these shifts is unsure by about that much, and those from the blank were mostly more negative than the measured ones.", "threshold_shift_of_all_cells_V": {"mean": -0.493, "standard_error": 0.064, "cells": 121, "mean_from_the_stack_with_no_layer": -0.224}, "r2SCAN": {"vacuum_step_hafnia_less_silica_eV": -1.611, "slab_gap_eV": 1.165, "highest_filled_state_shares": {"O": 0.94, "Si": 0.03, "Hf": 0.01, "Dy": 0.01, "Ce": 0.01}, "lowest_empty_state_shares": {"O": 0.03, "Si": 0.0, "Hf": 0.0, "Dy": 0.0, "Ce": 0.97}, "threshold_shift_V": -0.388, "largest_force_left_eV_per_angstrom": 0.517, "dopants": {"Ce": {"effective_coordination_number": 4.69, "oxygen_bond_angstrom": 2.192, "share_of_its_oxygens_on_Si": 0.25, "share_of_its_oxygens_on_Hf": 0.7}, "Dy": {"effective_coordination_number": 4.66, "oxygen_bond_angstrom": 2.222, "share_of_its_oxygens_on_Si": 0.53, "share_of_its_oxygens_on_Hf": 0.47}}, "Si_O_Si_bridges": 42, "oxygens_on_one_Si": 12, "O_O_bonds": 0}, "HSE06_on_that_structure": {"vacuum_step_hafnia_less_silica_eV": -1.684, "slab_gap_eV": 2.719}, "structure_from_the_learned_potentials": {"cell_angstrom": [10.5, 10.5, 29.0], "elements": "O O O O Si O O Si O O O Si O O Si O O Si O O O O O O O O O O Si O Si O Si O O Si O Si O O O O Si O Si O O Si O O Si Si Si O O Si O O O O O Si Si O Si Si O Si Si Si O O O O O O O O O O O Hf Hf O Hf Hf O O O O O O O O O O O O O Hf O Hf O Hf O O O Hf O O O O Hf O O O O O Hf O Hf O Hf Hf Hf Hf Hf Hf Hf Hf O O O Hf Hf O O Hf O O O Hf O Hf Dy Dy O O O O Ce O Ce Ce Ce O Dy O O Dy O O O O O O", "tags": "1011110101001111001100110100100110001000100101010101011100000001010010011121111122212121112221212222221212111222111122121121111121221222222211121111111111111111111111", "positions_angstrom": [[0.78, 1.681, 9.897], [8.316, 8.392, 5.295], [4.84, 4.034, 11.819], [2.21, 10.268, 12.588], [1.864, 3.913, 15.043], [8.177, 7.638, 11.914], [6.318, 6.711, 5.117], [5.461, 2.897, 12.874], [1.421, 1.264, 5.37], [6.07, 0.645, 10.174], [6.534, 1.057, 5.795], [5.37, 5.598, 5.808], [4.129, 9.43, 10.008], [4.395, 5.157, 9.466], [8.802, 9.082, 11.361], [10.301, 2.5, 11.983], [9.181, 1.003, 5.437], [1.27, 0.757, 8.667], [8.133, 10.281, 12.169], [8.475, 1.573, 10.183], [0.269, 9.429, 5.571], [5.67, 9.144, 5.603], [6.624, 5.713, 10.851], [3.081, 7.429, 8.802], [2.613, 5.385, 7.411], [8.578, 5.266, 12.657], [7.86, 4.992, 7.973], [8.038, 2.604, 7.153], [5.547, 4.558, 10.445], [3.978, 0.631, 5.571], [2.709, 4.539, 6.027], [9.08, 6.084, 10.013], [2.713, 8.666, 9.793], [3.137, 3.019, 6.324], [5.168, 0.045, 7.869], [8.206, 8.943, 8.195], [1.564, 9.741, 9.281], [0.126, 0.5, 5.954], [1.202, 4.577, 5.435], [2.591, 0.856, 7.74], [0.411, 4.726, 15.128], [9.595, 8.329, 7.617], [6.825, 8.054, 5.878], [2.12, 8.039, 17.179], [2.78, 1.459, 6.24], [3.585, 1.457, 10.008], [8.992, 4.563, 5.633], [8.126, 6.11, 11.336], [10.44, 6.802, 5.643], [5.96, 3.651, 14.212], [10.389, 5.257, 6.116], [1.362, 8.852, 12.376], [3.793, 6.082, 8.252], [10.396, 9.108, 11.665], [9.677, 3.691, 9.668], [6.935, 1.928, 10.554], [3.939, 5.173, 5.139], [8.042, 10.459, 7.63], [7.034, 8.044, 7.507], [0.086, 0.824, 7.566], [4.993, 6.322, 7.209], [9.786, 8.22, 6.001], [7.77, 4.099, 6.623], [8.361, 9.024, 9.789], [9.235, 4.966, 8.842], [4.642, 0.373, 9.434], [6.305, 4.276, 5.965], [5.329, 0.082, 6.246], [9.857, 2.335, 10.46], [7.97, 1.132, 6.518], [10.423, 5.112, 7.75], [2.216, 8.052, 11.205], [9.061, 8.97, 14.491], [4.589, 5.474, 18.04], [5.628, 7.01, 23.829], [7.352, 5.59, 18.676], [5.109, 3.202, 16.666], [4.44, 3.535, 20.13], [4.527, 10.486, 20.314], [7.305, 8.435, 18.536], [8.391, 1.759, 22.067], [1.671, 8.756, 23.456], [4.257, 0.007, 22.356], [6.992, 1.868, 18.064], [9.504, 3.509, 22.356], [5.752, 5.12, 19.754], [5.669, 5.254, 21.873], [2.909, 5.175, 15.275], [9.725, 10.456, 20.283], [6.39, 8.942, 13.969], [8.07, 7.005, 23.882], [2.818, 0.007, 23.88], [3.142, 5.257, 22.068], [9.39, 6.943, 16.255], [0.377, 7.009, 23.828], [4.427, 8.705, 18.237], [5.628, 3.506, 23.831], [0.42, 8.755, 21.87], [2.818, 3.506, 23.883], [1.67, 5.256, 23.455], [8.069, 0.006, 23.88], [6.923, 8.756, 23.457], [6.491, 6.639, 15.703], [1.671, 1.755, 23.456], [3.426, 10.184, 15.496], [0.419, 5.257, 21.869], [1.995, 5.398, 18.137], [0.495, 8.824, 19.748], [4.75, 6.992, 20.193], [3.141, 1.758, 22.067], [8.393, 8.756, 22.067], [8.39, 5.258, 22.066], [8.333, 10.474, 18.237], [2.057, 2.848, 16.271], [9.818, 5.131, 18.246], [9.802, 8.923, 18.151], [8.069, 3.508, 23.883], [5.669, 1.749, 21.874], [7.788, 10.464, 14.149], [0.418, 1.748, 21.872], [0.65, 5.177, 19.679], [9.747, 7.028, 20.075], [6.921, 1.755, 23.458], [5.732, 8.922, 19.757], [3.235, 6.998, 18.521], [8.743, 7.01, 18.147], [0.396, 1.691, 19.766], [8.382, 3.596, 18.471], [4.256, 3.508, 22.36], [5.686, 1.717, 19.7], [2.818, 7.006, 23.881], [5.669, 8.755, 21.873], [6.943, 3.445, 19.949], [9.507, 0.008, 22.354], [6.921, 5.257, 23.458], [3.141, 8.757, 22.066], [0.378, 3.509, 23.825], [4.256, 7.009, 22.357], [5.628, 0.008, 23.829], [0.377, 0.007, 23.828], [4.154, 1.47, 18.308], [6.797, 2.196, 16.031], [4.268, 1.788, 12.896], [9.507, 7.008, 22.354], [2.318, 1.843, 11.864], [5.102, 5.074, 15.653], [8.523, 1.942, 14.486], [1.303, 7.966, 13.722], [6.816, 2.304, 12.137], [1.55, 0.032, 19.165], [3.048, 10.248, 17.405], [1.73, 3.162, 13.626], [9.524, 3.554, 13.813], [7.907, 7.313, 14.501], [3.255, 3.463, 17.956], [8.012, 3.729, 16.477], [1.028, 6.911, 15.572], [1.826, 7.218, 19.926], [1.65, 3.26, 19.524], [4.516, 10.194, 13.701], [6.972, 0.088, 19.776], [9.742, 3.518, 20.243], [6.027, 0.96, 14.58], [6.369, 3.285, 9.805], [9.56, 1.738, 18.296], [7.811, 0.212, 16.352]]}, "structure_after_r2SCAN": {"cell_angstrom": [10.5, 10.5, 29.0], "elements": "O O O O Si O O Si O O O Si O O Si O O Si O O O O O O O O O O Si O Si O Si O O Si O Si O O O O Si O Si O O Si O O Si Si Si O O Si O O O O O Si Si O Si Si O Si Si Si O O O O O O O O O O O Hf Hf O Hf Hf O O O O O O O O O O O O O Hf O Hf O Hf O O O Hf O O O O Hf O O O O O Hf O Hf O Hf Hf Hf Hf Hf Hf Hf Hf O O O Hf Hf O O Hf O O O Hf O Hf Dy Dy O O O O Ce O Ce Ce Ce O Dy O O Dy O O O O O O", "tags": "1011110101001111001100110100100110001000100101010101011100000001010010011121111122212121112221212222221212111222111122121121111121221222222211121111111111111111111111", "positions_angstrom": [[0.744, 1.652, 9.932], [8.316, 8.392, 5.295], [4.874, 3.997, 11.763], [2.131, 10.194, 12.526], [1.785, 3.787, 14.601], [8.111, 7.576, 11.874], [6.318, 6.711, 5.117], [5.416, 2.787, 12.754], [1.421, 1.264, 5.37], [6.068, 0.638, 10.178], [6.534, 1.057, 5.795], [5.37, 5.598, 5.808], [4.101, 9.468, 10.056], [4.35, 5.101, 9.426], [8.727, 9.024, 11.345], [10.107, 2.559, 12.064], [9.181, 1.003, 5.437], [1.27, 0.757, 8.667], [8.015, 10.182, 12.166], [8.492, 1.53, 10.147], [0.269, 9.429, 5.571], [5.67, 9.144, 5.603], [6.547, 5.75, 10.68], [3.126, 7.456, 8.782], [2.613, 5.385, 7.411], [8.257, 5.19, 12.614], [7.86, 4.992, 7.973], [8.038, 2.604, 7.153], [5.528, 4.517, 10.366], [3.978, 0.631, 5.571], [2.709, 4.539, 6.027], [9.082, 6.066, 10.026], [2.71, 8.669, 9.777], [3.137, 3.019, 6.324], [5.168, 0.045, 7.869], [8.206, 8.943, 8.195], [1.564, 9.745, 9.277], [0.126, 0.5, 5.954], [1.202, 4.577, 5.435], [2.591, 0.856, 7.74], [0.271, 4.462, 14.492], [9.595, 8.329, 7.617], [6.825, 8.054, 5.878], [1.577, 7.736, 16.98], [2.78, 1.459, 6.24], [3.602, 1.505, 9.9], [8.992, 4.563, 5.633], [8.024, 6.079, 11.254], [10.44, 6.802, 5.643], [5.857, 3.475, 14.163], [10.389, 5.257, 6.116], [1.279, 8.791, 12.297], [3.793, 6.082, 8.252], [10.321, 9.076, 11.6], [9.668, 3.679, 9.663], [6.962, 1.911, 10.509], [3.939, 5.173, 5.139], [8.042, 10.459, 7.63], [7.034, 8.044, 7.507], [0.086, 0.824, 7.566], [4.993, 6.322, 7.209], [9.786, 8.22, 6.001], [7.77, 4.099, 6.623], [8.305, 8.995, 9.781], [9.235, 4.966, 8.842], [4.649, 0.383, 9.416], [6.305, 4.276, 5.965], [5.329, 0.082, 6.246], [9.831, 2.346, 10.504], [7.97, 1.132, 6.518], [10.423, 5.112, 7.75], [2.172, 8.006, 11.15], [8.832, 8.622, 14.438], [4.047, 5.141, 17.824], [5.012, 6.613, 23.562], [6.788, 5.12, 18.497], [4.687, 2.95, 16.467], [3.825, 3.156, 19.843], [3.898, 10.1, 20.027], [6.754, 8.042, 18.398], [7.775, 1.361, 21.8], [1.055, 8.358, 23.188], [3.641, -0.39, 22.089], [6.429, 1.504, 17.886], [8.889, 3.111, 22.089], [5.17, 4.712, 19.544], [5.053, 4.856, 21.606], [2.696, 5.057, 15.21], [9.112, 10.023, 19.988], [6.161, 8.625, 13.863], [7.454, 6.607, 23.615], [2.202, -0.391, 23.613], [2.526, 4.86, 21.801], [9.124, 6.443, 15.879], [-0.238, 6.611, 23.56], [3.884, 8.305, 17.979], [5.012, 3.109, 23.564], [-0.196, 8.357, 21.604], [2.203, 3.109, 23.616], [1.054, 4.859, 23.188], [7.454, -0.392, 23.613], [6.307, 8.358, 23.19], [6.575, 6.361, 16.11], [1.055, 1.357, 23.189], [3.32, 9.868, 15.328], [-0.197, 4.86, 21.602], [1.414, 5.061, 17.869], [-0.155, 8.369, 19.442], [4.132, 6.6, 19.955], [2.526, 1.36, 21.8], [7.777, 8.358, 21.8], [7.774, 4.86, 21.798], [7.782, 10.035, 18.127], [1.718, 2.639, 15.775], [9.214, 4.741, 17.96], [9.178, 8.452, 17.827], [7.453, 3.11, 23.616], [5.053, 1.351, 21.607], [7.596, 10.152, 14.132], [-0.198, 1.35, 21.604], [0.025, 4.844, 19.392], [9.131, 6.61, 19.768], [6.305, 1.357, 23.191], [5.158, 8.53, 19.525], [2.657, 6.635, 18.313], [8.048, 6.544, 17.652], [-0.124, 1.272, 19.5], [7.822, 3.186, 18.353], [3.64, 3.11, 22.093], [5.052, 1.332, 19.446], [2.203, 6.609, 23.614], [5.054, 8.357, 21.606], [6.336, 3.027, 19.789], [8.891, -0.39, 22.087], [6.306, 4.859, 23.191], [2.526, 8.359, 21.799], [-0.238, 3.111, 23.558], [3.641, 6.611, 22.09], [5.013, -0.39, 23.562], [-0.238, -0.391, 23.56], [3.552, 1.141, 17.989], [6.329, 1.87, 15.897], [4.34, 1.585, 12.612], [8.891, 6.61, 22.087], [2.348, 1.759, 11.726], [4.924, 4.908, 15.709], [8.421, 1.544, 14.464], [1.19, 7.873, 13.609], [6.888, 2.35, 12.096], [0.942, -0.386, 18.858], [2.557, 9.85, 17.13], [2.277, 3.258, 13.206], [8.885, 3.359, 13.837], [7.623, 7.009, 14.332], [2.673, 3.159, 17.623], [7.593, 3.353, 16.272], [0.736, 6.618, 15.273], [1.228, 6.822, 19.691], [1.037, 2.876, 19.166], [4.344, 9.965, 13.482], [6.351, -0.283, 19.578], [9.16, 3.144, 19.991], [5.844, 0.724, 14.316], [6.379, 3.255, 9.747], [8.996, 1.339, 18.099], [7.338, -0.155, 16.229]]}, "notes_on_the_results": {"known_limit": "Where our DFT code holds a lanthanide's 4f shell in the core, it uses pslibrary's PAW files with an added f projector. That projector was set by agreement with VASP, so a repeat in VASP isn't wholly independent. "}, "run_times": ["melt and quench of 2 cells with the learned potential PET-MAD, 64 runs (166 atoms): 2,069 to 6,482 s each on 4 vCPUs (AMD EPYC, Intel Xeon).", "r²SCAN relaxation in our DFT code, 128 runs (166 atoms): 449 to 12,205 s each on 16 vCPUs (AMD EPYC, Intel Xeon).", "HSE06 single point in our DFT code, 3 runs (166 atoms): 586 to 864 s each on 16 vCPUs (AMD EPYC, Intel Xeon)."]}